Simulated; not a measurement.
{"formula": "Bi3InSe6", "space_group": "R3m", "property": "large polarons", "method": {"name": "r²SCAN+rVV10, by Fröhlich's model and Feynman's solution of it, from the band masses, the Born charges and the vibrations at Γ, with the response to a field in r²SCAN", "program": "dft", "known_error": "In our tests on six simple semiconductors and halides, the electrons' coupling lay within 20% of the value that follows from measurements in five (listed by Devreese, arXiv:cond-mat/0004497) and was half of it in CuCl (whose measured phonon we took from memory), and holes, edges of d or f bands and compounds of Pb, Bi or Po weren't tested."}, "notes": ["Spin–orbit coupling is left out. Where the edge is made of the p, d or f levels of Bi or In or Se, it can change a mass severalfold, and the other values change with the mass.", "Masses are in electron masses, at the polar phonons' energy from each band edge, and α is the Fröhlich coupling. The model leaves out short-range forces, which can trap a carrier whatever its α.", "Here k is in the reciprocal vectors of the cell that is given.", "The remaining notes are on the crystal's structure and ground state.", "The ground state's two gaps alone don't show whether spin–orbit coupling has inverted the bands.", "Without spin–orbit coupling, the gap in r²SCAN+rVV10 of a compound of Pb, Bi or Po can be far wider than the real one, as it is in PbTe and Bi₂Te₃.", "With spin–orbit coupling a gap in r²SCAN+rVV10 is usually too narrow, unless the bands are inverted, so it needn't be nearer the real one than the gap without."], "caution": "Some of these results are doubtful; see the notes after them.", "values": {"electron_frohlich_coupling": 0.567, "electron_polaron_binding_meV": 10, "electron_polaron_mass_m_e": 0.19, "hole_frohlich_coupling": 1.02, "hole_polaron_binding_meV": 19, "hole_polaron_mass_m_e": 0.66, "mean_longitudinal_polar_phonon_meV": 18}, "structure": {"cell": {"a": 4.095, "c": 58.088}, "sites": [["Bi", "3a", 0, 0, 0], ["Bi", "3a", 0, 0, 0.1029], ["Bi", "3a", 0, 0, 0.5035], ["In", "3a", 0, 0, 0.6023], ["Se", "3a", 0, 0, 0.1973], ["Se", "3a", 0, 0, 0.2994], ["Se", "3a", 0, 0, 0.409], ["Se", "3a", 0, 0, 0.6937], ["Se", "3a", 0, 0, 0.803], ["Se", "3a", 0, 0, 0.9137]], "relaxed_in": "r²SCAN+rVV10", "starting_structure": "a calculated one from the Materials Project"}, "ground_state": {"method": "r²SCAN+rVV10", "program": "dft", "energy_above_hull_meV_per_atom": 4, "magnetic_order": "none"}, "notes_on_the_results": {"notes": ["ε∞ is 14.00 and ε₀ is 50.2, and 1/ε∞ − 1/ε₀, as a mean over directions, is 0.0488. The longitudinal polar modes that screen most lie between 13 and 23 meV.", "Electrons, at the zone-boundary point k = (0, 0, 1.5): the conductivity mass is 0.17, and α uses ⟨√m⟩² = 0.18. Summed over the polar modes, α is 0.57, and with a mean phonon of 18 meV the length √(ħ/2mω) is 34.1 Å. The polaron is bound by 10.3 meV, and its mass is 0.19. With the band's anisotropy, the coupling is taken to add to the polaron's mass as α = 0.64 would in a round band. By direction and band, the masses run from about 0.13 to 0.46 or more, so one mass stands for them only roughly. Another valley, 0.10 eV further from the gap, is left out.", "Holes, at the zone-boundary point k = (0, 0, 1.5): the conductivity mass is 0.55, and α uses ⟨√m⟩² = 0.57. Summed over the polar modes, α is 1.02, and with a mean phonon of 18 meV the length √(ħ/2mω) is 19.1 Å. The polaron is bound by 19.0 meV, and its mass is 0.66.", "The lowest vibration at Γ, at 16 cm⁻¹, is too near zero to tell whether the crystal would distort.", "With so narrow a calculated gap, ε∞ and a light band's mass can be far off, and the polarons' values with them.", "Spin–orbit coupling more than halves the gap in r²SCAN+rVV10, so these values, which leave it out, may be far off."]}, "run_times": {"this_property": ["r²SCAN+rVV10 finite-difference Γ-point phonons with their ground state (10 atoms, 169 k-points): 14 min on 16 vCPUs (Intel Xeon).", "r²SCAN DFPT permittivity and Born charges with their ground state (10 atoms, 169 k-points, 1,176-point k-mesh for the field's response in a reduced basis): 7.2 min on 32 vCPUs (AMD EPYC).", "r²SCAN+rVV10 single point with band energies (10 atoms, 49 k-points, bands at 56 k-points): 22 s on 16 vCPUs (Intel Xeon).", "r²SCAN+rVV10 single point with band energies, 3 runs (10 atoms, 49 k-points, bands at 5 k-points): 35 to 39 s each on 4 vCPUs (Intel Xeon), summing to 1.8 min.", "Together these used 7.7 vCPU-hours."]}}